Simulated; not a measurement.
{"formula": "Hg2SnSiP4", "space_group": "I-4", "property": "surface energy and band edges", "of": {"face": "(1 1 0)", "terminations": ["HgSiP2, with P at 1.86 Å beneath it as cut", "P, with HgSn at 0.19 Å beneath it as cut"]}, "method": {"name": "r²SCAN on a slab, with HSE06 for the band edges that are marked so", "program": "dft", "known_error": "In our tests on ten faces, ionisation energies were on average 0.4 eV off in HSE06 and 0.8 in r²SCAN, and up to 1.1 and 1.7 too low (MgO), and seven faces' affinities 0.3 and 0.4 eV off on average, and up to 0.9 and 1.2; the surface energy is untested."}, "notes": ["The cut breaks 4.4 Hg–P (2.55 to 2.58 Å), 2.2 Si–P (2.26 Å) and 2.2 Sn–P (2.52 Å) bonds per nm², for the two new faces together.", "The slab's two sides differ, so its energy and stress are their means, and any pair of numbers is in the order of the terminations.", "The slab is bare and stoichiometric. A learned potential (PET-OMat) chose its cut and starting positions, from which r²SCAN relaxed it, with its middle held. A reconstruction may have been missed.", "The values leave out spin–orbit coupling."], "caution": "The crystal's structure or ground state is in some doubt; see the notes after the results.", "structure": {"cell": {"a": 5.782, "c": 11.119}, "sites": [["Hg", "2a", 0, 0, 0], ["Hg", "2c", 0, 0.5, 0.25], ["Sn", "2b", 0, 0, 0.5], ["Si", "2d", 0, 0.5, 0.75], ["P", "8g", 0.225, 0.2711, 0.6338]], "relaxed_in": "r²SCAN", "starting_structure": "a calculated one from the Open Quantum Materials Database", "slab": {"atoms": 40, "thickness_A": 20.4, "surface_cell": {"a": 6.9, "b": 6.9, "gamma": 107.3}}}, "values": {"mean_surface_energy_J_per_m2": 0.65, "ionisation_energy_eV": [5.4, 5.21], "electron_affinity_eV": [4.62, 4.43], "ionisation_energy_hse06_eV": [5.61, 5.41], "electron_affinity_hse06_eV": [4.44, 4.24], "mean_tensile_surface_stress_averaged_over_directions_N_per_m": 0.7, "outer_atoms_move_out_from_slab_middle_A": [{"P": {"least": 0.12, "greatest": 0.38}, "Hg": -0.34, "Si": -0.5}, {"P": 0.32}]}, "ground_state": {"method": "r²SCAN", "program": "dft", "energy_above_hull_meV_per_atom": 16, "magnetic_order": "none"}, "notes_on_the_results": {"notes": ["The remaining notes are on the crystal's structure and ground state.", "Without spin–orbit coupling, a narrow gap in r²SCAN of a compound of Sb, Te, Hg or Tl can be too wide as well as too narrow."]}, "run_times": {"this_property": ["The learned potential PET-OMat, first guess at the structure, which DFT may not use (8 atoms): 9 s on 4 vCPUs (AMD EPYC).", "The learned potential PET-OMat, screening and relaxations of candidate slabs, 4 runs (at most 128 atoms): from 65 s (1 face) to 5.5 min (14 faces) on 16 vCPUs (AMD EPYC), summing to 9.5 min.", "r²SCAN single point, 32 runs: from 17 s (16 atoms, 105 k-points) to 5.5 min (112 atoms, 24 k-points, cell with vacuum) on 16 vCPUs (AMD EPYC), summing to 37 min.", "r²SCAN single point, 5 runs: from 14 s (8 atoms, 225 k-points) to 29 s (8 atoms, 210 k-points) on 4 vCPUs (AMD EPYC), summing to 1.9 min.", "r²SCAN relaxation in a fixed cell, 8 runs (cell with vacuum): from 29 s (24 atoms, 16 k-points, 6 steps) to 2.6 min (80 atoms, 6 k-points, 12 steps) on 16 vCPUs (AMD EPYC), summing to 12 min.", "r²SCAN single point with band energies, 4 runs (cell with vacuum): from 73 s (40 atoms, 25 k-points, bands at 20 k-points) to 2.4 min (80 atoms, 12 k-points, bands at 14 k-points) on 16 vCPUs (AMD EPYC), summing to 8.0 min.", "r²SCAN single point with band energies, 2 runs (8 atoms, bands at 1 k-point): 8 s (75 k-points) and 9 s (5×5×5 k-mesh) on 4 vCPUs (AMD EPYC).", "HSE06 single point with band energies (8 atoms, 75 k-points, bands at 2 k-points): 27 s on 16 vCPUs (AMD EPYC).", "HSE06 single point, 3 runs (cell with vacuum): from 54 s (24 atoms, 9 k-points) to 3.2 min (48 atoms, 6 k-points) on 16 vCPUs (AMD EPYC), summing to 6.3 min.", "Together these used 20 vCPU-hours.", "These runs were for 8 cuts of its faces together."]}}